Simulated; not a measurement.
{"material": "amorphous GeSb₂Te₄", "nominal_atomic_percent": {"Ge": 14.29, "Sb": 28.57, "Te": 57.14}, "how_its_cells_were_made": "A learned potential (a NEP) cooled 6 melts of about 98 atoms (starting temperature 1200 K) at 0.7 to 6.3 K/ps, under 0.3 GPa, and another, PET-MAD, annealed them. VASP, in r²SCAN+rVV10 without spin, then relaxed each glass's atoms and volume at 0 K. The melts were cooled under a load, which was chosen to bring six trial glasses near their measured densities. So fast a quench leaves more disorder than a real glass has, and the composition may really crystallise or unmix.", "cell": "Number 1 of 6. One cell's values scatter about the glass's.", "atoms_in_the_cell": {"Ge": 14, "Sb": 28, "Te": 56}, "structure": {"method": "A learned potential's quench, last relaxed in r²SCAN+rVV10 by our DFT code.", "cubic_cell_side_angstrom": 14.915, "positions_angstrom": {"Ge": [[2.33, 11.44, 2.84], [10.19, 3.03, 5.95], [7.05, 0.62, 6.36], [10.82, 10.51, 6.81], [13.33, 5.9, 5.61], [0.46, 10.14, 1.72], [10.49, 6.85, 5.65], [14.71, 13.73, 0.49], [3.71, 13.24, 1.51], [5.09, 3.87, 14.71], [13.82, 10.9, 8.91], [8.61, 2.28, 12.67], [3.94, 9.54, 0.96], [6.64, 9.44, 12.96]], "Sb": [[7.73, 14.43, 10.03], [7.01, 4.68, 7.36], [3.67, 1.36, 9.68], [3.31, 13.89, 5.76], [13.13, 4.84, 12.53], [14.19, 2.1, 4.39], [1.14, 6.41, 2.51], [2.42, 9.61, 4.95], [10.39, 2.26, 1.69], [11.88, 7.11, 9.46], [6.73, 9.75, 8.89], [14.58, 14.68, 8.7], [4.15, 4.29, 3.64], [12.08, 11.4, 12.03], [1.69, 0.9, 13.73], [7.12, 11.94, 4.58], [11.08, 10.54, 2.86], [11.92, 7.22, 1.42], [10.74, 14.15, 4.89], [4.28, 6.37, 11.48], [7.91, 7.85, 1.7], [3.18, 1.68, 2.71], [3.4, 6.96, 7.16], [0.21, 4.32, 9.0], [11.29, 14.7, 13.73], [5.23, 12.84, 12.95], [4.09, 10.89, 9.43], [9.84, 7.52, 12.92]], "Te": [[13.15, 8.86, 7.35], [9.37, 7.06, 8.06], [9.31, 9.14, 4.82], [6.42, 4.66, 12.6], [1.45, 8.31, 0.11], [5.56, 14.34, 3.98], [12.31, 2.33, 14.4], [9.27, 12.8, 2.69], [12.49, 4.65, 7.92], [4.38, 1.25, 0.12], [4.02, 4.85, 9.12], [6.46, 4.23, 1.99], [6.29, 0.99, 11.92], [5.17, 14.2, 8.45], [4.07, 10.23, 12.33], [8.75, 1.42, 4.26], [9.28, 9.78, 0.25], [2.85, 5.13, 14.6], [12.56, 11.77, 5.07], [0.88, 4.65, 5.25], [12.59, 0.83, 6.91], [2.42, 14.36, 11.33], [4.18, 8.15, 3.33], [10.55, 5.08, 11.34], [1.99, 12.4, 14.47], [10.24, 9.46, 10.84], [5.96, 8.06, 6.69], [14.54, 10.21, 11.31], [12.55, 7.84, 13.64], [13.29, 11.35, 0.73], [1.64, 1.47, 7.57], [8.57, 5.06, 4.9], [14.81, 6.49, 10.84], [1.51, 3.53, 12.61], [6.82, 7.64, 10.8], [5.97, 12.02, 0.66], [5.09, 2.91, 5.95], [14.03, 2.47, 10.85], [9.61, 5.65, 0.81], [5.64, 7.64, 14.78], [12.11, 3.98, 4.02], [0.69, 12.23, 7.58], [8.42, 12.9, 6.88], [8.4, 0.94, 0.14], [13.87, 14.02, 12.76], [14.49, 8.52, 3.68], [11.85, 12.61, 9.43], [2.46, 8.56, 9.28], [1.09, 13.52, 3.93], [8.35, 2.37, 8.32], [13.89, 5.19, 1.14], [4.42, 11.27, 6.25], [12.3, 0.24, 2.64], [0.71, 2.48, 1.73], [7.62, 11.99, 11.57], [10.41, 0.64, 11.2]]}}, "density": {"method": "The volume that VASP's r²SCAN+rVV10 gave after the learned potential's quench.", "known_error": "It was about 4% under the measured density in 32 chalcogenide glasses and films.", "g_per_cm3": 5.79}, "thermal_conductivity": {"method": "Calculated by the harmonic theory of Allen and Feldman, in r²SCAN+rVV10 without spin, by our plane-wave PAW DFT code. That relaxed the cell's atoms again at its volume, to 0.003 eV/Å, and found its force constants by perturbation theory, at 300 eV and Γ. They were interpolated to 4×4×4 wavevectors, with the long-ranged forces of the Born charges. A mode's diffusivity sums its couplings to the others by the heat flux, and we gave that sum's delta function a Gaussian's standard deviation of 0.28 meV, which is four spacings of the lower half of the modes. The modes have Bose–Einstein statistics, and the structure is frozen at every temperature. Anharmonicity, the long free paths of sound waves, any electrons' heat and a film's interfaces are left out.", "known_error": "It usually reads low, and it failed its check on changes. For about 35 chalcogenide glasses and films at room temperature, it gave a median of about 0.75 of the measured value, and 0.6 to 1.15 for eight in ten. Most bulk selenides read about 0.7, as did Ge₂Sb₂Te₅, the best-measured film, while one laboratory's films and two Te-rich glasses mostly read high. It followed the changes among bulk Ge–Ga–Se glasses, but among like tellurides it did worse than assuming none. Other temperatures are unchecked, and many such glasses soften or crystallise below 600 K.", "at_300_k_w_per_m_k": 0.161, "along_x_y_and_z_at_300_k_w_per_m_k": [0.144, 0.173, 0.167], "by_temperature_w_per_m_k": {"100 K": 0.15, "150 K": 0.157, "200 K": 0.159, "250 K": 0.16, "300 K": 0.161, "400 K": 0.162, "500 K": 0.162, "600 K": 0.162}}, "dielectric_response": {"method": "Perturbation theory in r²SCAN+rVV10 by our DFT code, on one shifted k-point, with the ions' part from the harmonic modes at Γ. One soft mode can dominate that part in a cell.", "known_error": "These weren't checked against measurements, and defect levels in a quenched cell's gap can inflate them. In 99 chalcogenide cells the electronic constant was a median 6% above that of a method in VASP, and the static one 9%. In this cell, the program warned that the k-points may be too few for this response.", "electronic_dielectric_constant": 19.5, "static_dielectric_constant": 63.1, "mean_born_charges_e": {"Ge": 2.33, "Sb": 3.31, "Te": -2.24}}, "notes_on_the_results": {"remarks": ["5 of the 6 melts showed Bragg peaks at first, and ended amorphous only when cooled again, faster."]}, "run_times": ["r²SCAN+rVV10 relaxation, perturbation theory with a field and Allen–Feldman sums in our DFT code (98 atoms): 2,953 s on 16 vCPUs (AMD EPYC)."]}